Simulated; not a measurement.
{"material": "amorphous Ga₁O₀.₉₁N₀.₃₉ on GaN", "family": "amorphous insulators on GaN and silicon carbide", "design": {"channel": "GaN", "host": "Ga", "guest": null, "share": 0.2, "nitrogen": 0.3}, "what": "one periodic stack of amorphous Ga₁O₀.₉₁N₀.₃₉ and GaN(0001), with two interfaces", "formula": "Ga180H18N146O60", "method": "Quenched from the melt with the learned potential PET-MAD, and partly relaxed in r²SCAN with the channel's inner planes held. The barriers use this stack's line-up, HSE06 edges for the channel, and dielectric-dependent PBE0 edges for the vibrating glass. The channel is two mirrored halves, whose backs are capped with hydrogen and face each other across a gap.", "check_against_measurements": {"summary": "Barriers for holes were compared with 18 photoemission values from three groups, mostly of simple oxides on GaN. A change of insulator within one group's values was 0.63 eV off, against 1.03 eV for predicting no change, but among the metal oxides alone it was hardly better than predicting no change. Barriers for electrons failed the same check (1.6 eV off, no better than no change), and oxynitrides, the interface's own dipole and the other properties are unchecked.", "properties": {"barrier for holes": {"bar": "missed, with an error in a change of 0.63 eV, where 0.5 was allowed and predicting no change gives 1.03", "least_change_taken_as_resolved": "0.65 eV"}}, "failed": {"barrier for electrons": "an error in a change of 1.63 eV, against a bar of 0.50 and 1.60 for predicting no change"}}, "known_limit": "Against 12 measured cases on GaN and SiC, ten of this method's conduction edges were within about 0.8 eV, as often high as low. MgO's was about 3 eV too low, and that of an oxide of Al and Ti 1.5 eV too high. So a change in the barrier for electrons between insulators was no better than predicting none.", "caveats": ["By our own rule, a cell is partly crystallised if its cations' strongest Bragg peak is over half a perfect crystal's. Glassy ones have 0.15 to 0.4 of it, and some lie between.", "The hybrid's gaps of these glasses can miss those of real films by about 2 eV either way. Silica's is 9.9 eV against a measured 8.9 (Afanas'ev and Stesmans, 2000), and MgO's barriers on GaN are 2.3 eV for holes and 0.1 for electrons, against a measured 1.2 and 2.8 (Supardan and colleagues, 2019)."], "against_photoemission": "This very pair wasn't compared. In the check's Ga₂O₃ on GaN, the insulator's conduction edge over the channel's valence edge is 0.38 eV below one group's measured value, and the barrier for holes is within 0.1 eV of one group's measured value. Nitrogen moves the valence edge, and this design may miss by another amount.", "quench_ps": 13.8, "partly_crystallised": false, "strongest_bragg_peak_of_the_cations": 0.243, "barriers_ev": {"electrons": 0.057, "holes": 0.119}, "r2scan_gap_at_one_k_point_ev": 0.151, "largest_force_left_ev_angstrom": 0.113, "structure_from_learned_potential": {"lattice_angstrom": [[9.567, 5.524, 0.0], [-9.567, 5.524, 0.0], [0.0, 0.0, 48.171]], "sites_fractional": [["Ga", 0.0016, 0.5002, 0.5825], ["Ga", 0.1674, 0.8336, 0.5818], ["Ga", 0.9972, 0.0002, 0.5817], ["Ga", 0.1669, 0.332, 0.5818], ["Ga", 0.3309, 0.668, 0.5831], ["Ga", 0.3312, 0.1642, 0.5814], ["Ga", 0.5002, 0.5016, 0.581], ["Ga", 0.6668, 0.8339, 0.5811], ["Ga", 0.5003, 0.9986, 0.5818], ["Ga", 0.6625, 0.3313, 0.5808], ["Ga", 0.8316, 0.6645, 0.5835], ["Ga", 0.8313, 0.1701, 0.5828], ["N", 0.1651, 0.6663, 0.569], ["N", 0.3343, 0.9996, 0.5687], ["N", 0.1651, 0.165, 0.5686], ["N", 0.3322, 0.5017, 0.5692], ["N", 0.4984, 0.8316, 0.569], ["N", 0.4973, 0.3335, 0.5685], ["N", 0.6667, 0.6677, 0.569], ["N", 0.832, 0.0027, 0.5691], ["N", 0.6648, 0.1656, 0.5688], ["N", 0.8333, 0.4975, 0.5698], ["N", 0.9991, 0.8332, 0.5701], ["N", 0.9999, 0.3334, 0.5692], ["Ga", 0.1667, 0.6665, 0.5285], ["Ga", 0.3336, 0.9999, 0.5283], ["Ga", 0.1665, 0.1666, 0.5282], ["Ga", 0.333, 0.5005, 0.5285], ["Ga", 0.4994, 0.8328, 0.5284], ["Ga", 0.4995, 0.3333, 0.5281], ["Ga", 0.6668, 0.6668, 0.5284], ["Ga", 0.8333, 0.0007, 0.5285], ["Ga", 0.6666, 0.1662, 0.5283], ["Ga", 0.8338, 0.5, 0.5288], ["Ga", 0.9998, 0.8332, 0.5289], ["Ga", 0.9999, 0.3333, 0.5286], ["N", 0.0, 0.5, 0.5153], ["N", 0.1667, 0.8333, 0.5153], ["N", 0.0, 0.0, 0.5153], ["N", 0.1667, 0.3333, 0.5153], ["N", 0.3333, 0.6667, 0.5153], ["N", 0.3333, 0.1667, 0.5153], ["N", 0.5, 0.5, 0.5153], ["N", 0.6667, 0.8333, 0.5153], ["N", 0.5, 0.0, 0.5153], ["N", 0.6667, 0.3333, 0.5153], ["N", 0.8333, 0.6667, 0.5153], ["N", 0.8333, 0.1667, 0.5153], ["Ga", 0.0, 0.5, 0.4746], ["Ga", 0.1667, 0.8333, 0.4746], ["Ga", 0.0, 0.0, 0.4746], ["Ga", 0.1667, 0.3333, 0.4746], ["Ga", 0.3333, 0.6667, 0.4746], ["Ga", 0.3333, 0.1667, 0.4746], ["Ga", 0.5, 0.5, 0.4746], ["Ga", 0.6667, 0.8333, 0.4746], ["Ga", 0.5, 0.0, 0.4746], ["Ga", 0.6667, 0.3333, 0.4746], ["Ga", 0.8333, 0.6667, 0.4746], ["Ga", 0.8333, 0.1667, 0.4746], ["N", 0.1667, 0.6667, 0.4613], ["N", 0.3333, 1.0, 0.4613], ["N", 0.1667, 0.1667, 0.4613], ["N", 0.3333, 0.5, 0.4613], ["N", 0.5, 0.8333, 0.4613], ["N", 0.5, 0.3333, 0.4613], ["N", 0.6667, 0.6667, 0.4613], ["N", 0.8333, 1.0, 0.4613], ["N", 0.6667, 0.1667, 0.4613], ["N", 0.8333, 0.5, 0.4613], ["N", 0.0, 0.8333, 0.4613], ["N", 1.0, 0.3333, 0.4613], ["Ga", 0.1667, 0.6667, 0.4207], ["Ga", 0.3333, 1.0, 0.4207], ["Ga", 0.1667, 0.1667, 0.4207], ["Ga", 0.3333, 0.5, 0.4207], ["Ga", 0.5, 0.8333, 0.4207], ["Ga", 0.5, 0.3333, 0.4207], ["Ga", 0.6667, 0.6667, 0.4207], ["Ga", 0.8333, 1.0, 0.4207], ["Ga", 0.6667, 0.1667, 0.4207], ["Ga", 0.8333, 0.5, 0.4207], ["Ga", 0.0, 0.8333, 0.4207], ["Ga", 1.0, 0.3333, 0.4207], ["N", 0.0, 0.5, 0.4074], ["N", 0.1667, 0.8333, 0.4074], ["N", 0.0, 0.0, 0.4074], ["N", 0.1667, 0.3333, 0.4074], ["N", 0.3333, 0.6667, 0.4074], ["N", 0.3333, 0.1667, 0.4074], ["N", 0.5, 0.5, 0.4074], ["N", 0.6667, 0.8333, 0.4074], ["N", 0.5, 0.0, 0.4074], ["N", 0.6667, 0.3333, 0.4074], ["N", 0.8333, 0.6667, 0.4074], ["N", 0.8333, 0.1667, 0.4074], ["Ga", 0.0, 0.5, 0.3668], ["Ga", 0.1667, 0.8333, 0.3668], ["Ga", 0.0, 0.0, 0.3668], ["Ga", 0.1667, 0.3333, 0.3668], ["Ga", 0.3333, 0.6667, 0.3668], ["Ga", 0.3333, 0.1667, 0.3668], ["Ga", 0.5, 0.5, 0.3668], ["Ga", 0.6667, 0.8333, 0.3668], ["Ga", 0.5, 0.0, 0.3668], ["Ga", 0.6667, 0.3333, 0.3668], ["Ga", 0.8333, 0.6667, 0.3668], ["Ga", 0.8333, 0.1667, 0.3668], ["N", 0.1667, 0.6667, 0.3535], ["N", 0.3333, 1.0, 0.3535], ["N", 0.1667, 0.1667, 0.3535], ["N", 0.3333, 0.5, 0.3535], ["N", 0.5, 0.8333, 0.3535], ["N", 0.5, 0.3333, 0.3535], ["N", 0.6667, 0.6667, 0.3535], ["N", 0.8333, 1.0, 0.3535], ["N", 0.6667, 0.1667, 0.3535], ["N", 0.8333, 0.5, 0.3535], ["N", 0.0, 0.8333, 0.3535], ["N", 1.0, 0.3333, 0.3535], ["H", 0.3333, 1.0, 0.3323], ["H", 0.1667, 0.1667, 0.3323], ["H", 0.3333, 0.5, 0.3323], ["H", 0.5, 0.8333, 0.3323], ["H", 0.6667, 0.6667, 0.3323], ["H", 0.6667, 0.1667, 0.3323], ["H", 0.8333, 0.5, 0.3323], ["H", 0.0, 0.8333, 0.3323], ["H", 1.0, 0.3333, 0.3323], ["Ga", 0.0035, 0.505, 0.0016], ["Ga", 0.1672, 0.8344, 0.0024], ["Ga", 0.9954, 0.9959, 0.0014], ["Ga", 0.165, 0.3277, 0.9988], ["Ga", 0.3391, 0.6681, 0.9974], ["Ga", 0.3321, 0.1719, 0.998], ["Ga", 0.5017, 0.4982, 0.9982], ["Ga", 0.6705, 0.8325, 0.0045], ["Ga", 0.4981, 0.003, 0.003], ["Ga", 0.6689, 0.3306, 0.9998], ["Ga", 0.8343, 0.6675, 0.999], ["Ga", 0.832, 0.1668, 0.0001], ["N", 0.1736, 0.669, 0.013], ["N", 0.3302, 0.005, 0.0136], ["N", 0.1647, 0.164, 0.0126], ["N", 0.333, 0.4964, 0.0109], ["N", 0.5007, 0.8351, 0.0132], ["N", 0.5006, 0.3315, 0.0119], ["N", 0.666, 0.6598, 0.0139], ["N", 0.8351, 0.0046, 0.0143], ["N", 0.6689, 0.1673, 0.014], ["N", 0.8339, 0.5009, 0.0128], ["N", 0.9976, 0.8308, 0.0137], ["N", 0.0015, 0.3342, 0.012], ["Ga", 0.1684, 0.6669, 0.054], ["Ga", 0.3326, 0.0015, 0.0543], ["Ga", 0.1671, 0.1666, 0.0538], ["Ga", 0.3336, 0.4997, 0.0529], ["Ga", 0.499, 0.8328, 0.0542], ["Ga", 0.4999, 0.3329, 0.0533], ["Ga", 0.6665, 0.6641, 0.0543], ["Ga", 0.8342, 0.0015, 0.0548], ["Ga", 0.6678, 0.1675, 0.0545], ["Ga", 0.8331, 0.5004, 0.0538], ["Ga", 0.999, 0.8324, 0.0544], ["Ga", 0.0005, 0.3332, 0.0537], ["N", 0.0, 0.5, 0.0672], ["N", 0.1667, 0.8333, 0.0672], ["N", 0.0, 0.0, 0.0672], ["N", 0.1667, 0.3333, 0.0672], ["N", 0.3333, 0.6667, 0.0672], ["N", 0.3333, 0.1667, 0.0672], ["N", 0.5, 0.5, 0.0672], ["N", 0.6667, 0.8333, 0.0672], ["N", 0.5, 0.0, 0.0672], ["N", 0.6667, 0.3333, 0.0672], ["N", 0.8333, 0.6667, 0.0672], ["N", 0.8333, 0.1667, 0.0672], ["Ga", 0.0, 0.5, 0.1078], ["Ga", 0.1667, 0.8333, 0.1078], ["Ga", 0.0, 0.0, 0.1078], ["Ga", 0.1667, 0.3333, 0.1078], ["Ga", 0.3333, 0.6667, 0.1078], ["Ga", 0.3333, 0.1667, 0.1078], ["Ga", 0.5, 0.5, 0.1078], ["Ga", 0.6667, 0.8333, 0.1078], ["Ga", 0.5, 0.0, 0.1078], ["Ga", 0.6667, 0.3333, 0.1078], ["Ga", 0.8333, 0.6667, 0.1078], ["Ga", 0.8333, 0.1667, 0.1078], ["N", 0.1667, 0.6667, 0.1211], ["N", 0.3333, 1.0, 0.1211], ["N", 0.1667, 0.1667, 0.1211], ["N", 0.3333, 0.5, 0.1211], ["N", 0.5, 0.8333, 0.1211], ["N", 0.5, 0.3333, 0.1211], ["N", 0.6667, 0.6667, 0.1211], ["N", 0.8333, 1.0, 0.1211], ["N", 0.6667, 0.1667, 0.1211], ["N", 0.8333, 0.5, 0.1211], ["N", 0.0, 0.8333, 0.1211], ["N", 1.0, 0.3333, 0.1211], ["Ga", 0.1667, 0.6667, 0.1617], ["Ga", 0.3333, 1.0, 0.1617], ["Ga", 0.1667, 0.1667, 0.1617], ["Ga", 0.3333, 0.5, 0.1617], ["Ga", 0.5, 0.8333, 0.1617], ["Ga", 0.5, 0.3333, 0.1617], ["Ga", 0.6667, 0.6667, 0.1617], ["Ga", 0.8333, 1.0, 0.1617], ["Ga", 0.6667, 0.1667, 0.1617], ["Ga", 0.8333, 0.5, 0.1617], ["Ga", 0.0, 0.8333, 0.1617], ["Ga", 1.0, 0.3333, 0.1617], ["N", 0.0, 0.5, 0.175], ["N", 0.1667, 0.8333, 0.175], ["N", 0.0, 0.0, 0.175], ["N", 0.1667, 0.3333, 0.175], ["N", 0.3333, 0.6667, 0.175], ["N", 0.3333, 0.1667, 0.175], ["N", 0.5, 0.5, 0.175], ["N", 0.6667, 0.8333, 0.175], ["N", 0.5, 0.0, 0.175], ["N", 0.6667, 0.3333, 0.175], ["N", 0.8333, 0.6667, 0.175], ["N", 0.8333, 0.1667, 0.175], ["Ga", 0.0, 0.5, 0.2157], ["Ga", 0.1667, 0.8333, 0.2157], ["Ga", 0.0, 0.0, 0.2157], ["Ga", 0.1667, 0.3333, 0.2157], ["Ga", 0.3333, 0.6667, 0.2157], ["Ga", 0.3333, 0.1667, 0.2157], ["Ga", 0.5, 0.5, 0.2157], ["Ga", 0.6667, 0.8333, 0.2157], ["Ga", 0.5, 0.0, 0.2157], ["Ga", 0.6667, 0.3333, 0.2157], ["Ga", 0.8333, 0.6667, 0.2157], ["Ga", 0.8333, 0.1667, 0.2157], ["N", 0.1667, 0.6667, 0.229], ["N", 0.3333, 1.0, 0.229], ["N", 0.1667, 0.1667, 0.229], ["N", 0.3333, 0.5, 0.229], ["N", 0.5, 0.8333, 0.229], ["N", 0.5, 0.3333, 0.229], ["N", 0.6667, 0.6667, 0.229], ["N", 0.8333, 1.0, 0.229], ["N", 0.6667, 0.1667, 0.229], ["N", 0.8333, 0.5, 0.229], ["N", 0.0, 0.8333, 0.229], ["N", 1.0, 0.3333, 0.229], ["H", 0.3333, 1.0, 0.2501], ["H", 0.1667, 0.1667, 0.2501], ["H", 0.3333, 0.5, 0.2501], ["H", 0.5, 0.8333, 0.2501], ["H", 0.6667, 0.6667, 0.2501], ["H", 0.6667, 0.1667, 0.2501], ["H", 0.8333, 0.5, 0.2501], ["H", 0.0, 0.8333, 0.2501], ["H", 1.0, 0.3333, 0.2501], ["Ga", 0.9111, 0.4277, 0.7471], ["O", 0.4972, 0.89, 0.8774], ["O", 0.6191, 0.1611, 0.9048], ["N", 0.5347, 0.8199, 0.6766], ["N", 0.0445, 0.994, 0.9077], ["Ga", 0.6955, 0.5623, 0.8205], ["Ga", 0.7005, 0.7977, 0.6904], ["O", 0.038, 0.3795, 0.9124], ["N", 0.0529, 0.7067, 0.9078], ["N", 0.6648, 0.0728, 0.817], ["O", 0.0596, 0.3798, 0.753], ["Ga", 0.01, 0.3318, 0.6354], ["N", 0.3507, 0.7885, 0.8248], ["Ga", 0.3673, 0.6635, 0.6898], ["O", 0.0176, 0.5156, 0.9622], ["O", 0.8146, 0.8705, 0.7912], ["Ga", 0.1388, 0.8927, 0.896], ["N", 0.3333, 0.6683, 0.6239], ["O", 0.1869, 0.7843, 0.7405], ["Ga", 0.1849, 0.8037, 0.8314], ["O", 0.6742, 0.7833, 0.9155], ["N", 0.4835, 0.6322, 0.8361], ["N", 0.0935, 0.8453, 0.8042], ["Ga", 0.2786, 0.489, 0.7458], ["Ga", 0.6525, 0.9291, 0.899], ["N", 0.2835, 0.3493, 0.7277], ["Ga", 0.9899, 0.1831, 0.755], ["O", 0.2168, 0.6764, 0.6796], ["O", 0.1259, 0.2869, 0.9591], ["O", 0.8211, 0.0672, 0.8876], ["O", 0.9894, 0.0235, 0.6207], ["O", 0.6921, 0.8142, 0.9676], ["Ga", 0.3656, 0.3964, 0.8037], ["Ga", 0.062, 0.2207, 0.8291], ["O", 0.4773, 0.4785, 0.62], ["Ga", 0.5178, 0.9905, 0.6884], ["Ga", 0.0972, 0.4571, 0.7901], ["Ga", 0.3954, 0.7135, 0.8584], ["Ga", 0.6646, 0.3287, 0.8871], ["O", 0.5963, 0.9563, 0.9331], ["Ga", 0.0894, 0.7125, 0.7002], ["Ga", 0.7259, 0.9715, 0.7948], ["Ga", 0.6825, 0.1478, 0.7432], ["O", 0.2497, 0.9264, 0.8628], ["O", 0.6046, 0.4156, 0.9129], ["N", 0.1708, 0.1612, 0.6755], ["O", 0.9933, 0.301, 0.6747], ["O", 0.0272, 0.5009, 0.6221], ["Ga", 0.4767, 0.9633, 0.807], ["Ga", 0.5433, 0.778, 0.9457], ["N", 0.8561, 0.3979, 0.8758], ["Ga", 0.6955, 0.4948, 0.9464], ["O", 0.339, 0.36, 0.8973], ["Ga", 0.1631, 0.159, 0.6357], ["Ga", 0.9876, 0.0604, 0.8774], ["Ga", 0.1962, 0.4016, 0.8905], ["N", 0.3213, 0.1523, 0.6216], ["O", 0.4933, 0.9837, 0.6213], ["N", 0.8316, 0.1848, 0.6233], ["Ga", 0.9025, 0.2596, 0.8832], ["Ga", 0.0499, 0.9432, 0.7317], ["O", 0.9627, 0.5323, 0.7146], ["N", 0.9638, 0.3304, 0.8153], ["O", 0.9748, 0.9791, 0.9625], ["O", 0.8281, 0.7087, 0.8386], ["Ga", 0.1586, 0.6731, 0.6412], ["N", 0.3625, 0.9993, 0.6743], ["Ga", 0.3448, 0.964, 0.7461], ["Ga", 0.8783, 0.3689, 0.6903], ["O", 0.1737, 0.8407, 0.9633], ["Ga", 0.1172, 0.1137, 0.9413], ["Ga", 0.7557, 0.2551, 0.8019], ["Ga", 0.4225, 0.3396, 0.9316], ["Ga", 0.5026, 0.8267, 0.6371], ["Ga", 0.4046, 0.34, 0.8597], ["O", 0.6811, 0.3311, 0.9606], ["O", 0.8361, 0.2605, 0.7215], ["O", 0.0643, 0.8711, 0.6981], ["Ga", 0.8282, 0.8271, 0.942], ["O", 0.4031, 0.0215, 0.7814], ["O", 0.1233, 0.1887, 0.7789], ["N", 0.3062, 0.1716, 0.9545], ["N", 0.5037, 0.5073, 0.8338], ["O", 0.3724, 0.6747, 0.9598], ["N", 0.1703, 0.3294, 0.6224], ["Ga", 0.7576, 0.7446, 0.7595], ["O", 0.0105, 0.5583, 0.7773], ["O", 0.7447, 0.4133, 0.821], ["O", 0.4732, 0.3459, 0.6729], ["O", 0.6694, 0.8595, 0.6202], ["N", 0.7248, 0.3099, 0.766], ["O", 0.5412, 0.8284, 0.7802], ["N", 0.7669, 0.4126, 0.6672], ["Ga", 0.6466, 0.453, 0.691], ["Ga", 0.5388, 0.8245, 0.7401], ["Ga", 0.0599, 0.5791, 0.8854], ["O", 0.2442, 0.5836, 0.8817], ["O", 0.3214, 0.9901, 0.9121], ["O", 0.6178, 0.2964, 0.6189], ["Ga", 0.9931, 0.1333, 0.6887], ["O", 0.4303, 0.3168, 0.7782], ["O", 0.6791, 0.1277, 0.6735], ["Ga", 0.0682, 0.7473, 0.7716], ["O", 0.4899, 0.0542, 0.9663], ["Ga", 0.8238, 0.0127, 0.6359], ["N", 0.8494, 0.6695, 0.9568], ["O", 0.3664, 0.662, 0.7288], ["Ga", 0.4151, 0.681, 0.8039], ["O", 0.9744, 0.024, 0.8384], ["O", 0.2572, 0.2755, 0.832], ["O", 0.6836, 0.5766, 0.7807], ["O", 0.3378, 0.5001, 0.6728], ["O", 0.5221, 0.4828, 0.9585], ["O", 0.6051, 0.4227, 0.7265], ["Ga", 0.6496, 0.1446, 0.9436], ["O", 0.8282, 0.194, 0.9601], ["O", 0.1944, 0.8348, 0.6202], ["N", 0.6808, 0.7906, 0.7296], ["Ga", 0.0007, 0.3478, 0.9495], ["Ga", 0.3155, 0.3401, 0.6907], ["Ga", 0.2393, 0.0407, 0.6917], ["N", 0.0616, 0.2581, 0.8682], ["Ga", 0.8394, 0.6073, 0.6527], ["O", 0.7999, 0.6466, 0.6197], ["Ga", 0.7065, 0.2385, 0.644], ["O", 0.0666, 0.6223, 0.8472], ["O", 0.7252, 0.6442, 0.6788], ["N", 0.52, 0.9856, 0.7294], ["O", 0.9388, 0.7833, 0.7515], ["N", 0.2528, 0.0637, 0.7334], ["Ga", 0.0266, 0.6788, 0.9453], ["Ga", 0.9121, 0.4565, 0.8376], ["Ga", 0.614, 0.4002, 0.7629], ["Ga", 0.324, 0.006, 0.9492], ["Ga", 0.9426, 0.8618, 0.8176], ["Ga", 0.3299, 0.5004, 0.6341], ["O", 0.0197, 0.6829, 0.6623], ["O", 0.9848, 0.0729, 0.7253], ["O", 0.4918, 0.2319, 0.867], ["O", 0.802, 0.098, 0.7649], ["Ga", 0.4789, 0.3229, 0.6349], ["N", 0.2927, 0.5093, 0.7861], ["Ga", 0.2768, 0.2197, 0.7535], ["Ga", 0.4367, 0.0308, 0.8817], ["Ga", 0.3401, 0.9985, 0.6363], ["O", 0.8424, 0.9733, 0.6728]]}, "structure_after_r2scan": {"lattice_angstrom": [[9.567, 5.524, 0.0], [-9.567, 5.524, 0.0], [0.0, 0.0, 48.171]], "sites_fractional": [["Ga", 0.0029, 0.4994, 0.5829], ["Ga", 0.1679, 0.8323, 0.5823], ["Ga", 0.9974, 0.9997, 0.5821], ["Ga", 0.1678, 0.3313, 0.5821], ["Ga", 0.3319, 0.6671, 0.5835], ["Ga", 0.3318, 0.1631, 0.5816], ["Ga", 0.5007, 0.5003, 0.5812], ["Ga", 0.6676, 0.8337, 0.5814], ["Ga", 0.5007, 0.9969, 0.5819], ["Ga", 0.6631, 0.33, 0.5811], ["Ga", 0.832, 0.6631, 0.5839], ["Ga", 0.8326, 0.1696, 0.5829], ["N", 0.1661, 0.6657, 0.5691], ["N", 0.3346, 0.9983, 0.5688], ["N", 0.1658, 0.1642, 0.5687], ["N", 0.333, 0.5008, 0.5691], ["N", 0.4991, 0.8305, 0.5689], ["N", 0.4982, 0.3324, 0.5685], ["N", 0.6673, 0.667, 0.5691], ["N", 0.8327, 0.002, 0.569], ["N", 0.6653, 0.1644, 0.5688], ["N", 0.8341, 0.4963, 0.5699], ["N", 0.9997, 0.8325, 0.5703], ["N", 0.0013, 0.3331, 0.5691], ["Ga", 0.1668, 0.6664, 0.5287], ["Ga", 0.3336, 0.9997, 0.5284], ["Ga", 0.1665, 0.1665, 0.5284], ["Ga", 0.3331, 0.5005, 0.5287], ["Ga", 0.4995, 0.8326, 0.5285], ["Ga", 0.4996, 0.3332, 0.5282], ["Ga", 0.667, 0.6669, 0.5286], ["Ga", 0.8334, 0.0008, 0.5285], ["Ga", 0.6666, 0.1661, 0.5284], ["Ga", 0.8339, 0.4998, 0.529], ["Ga", 0.9999, 0.8332, 0.5291], ["Ga", 0.0002, 0.3335, 0.5287], ["N", 0.0, 0.5, 0.5153], ["N", 0.1667, 0.8333, 0.5153], ["N", 0.0, 0.0, 0.5153], ["N", 0.1667, 0.3333, 0.5153], ["N", 0.3333, 0.6667, 0.5153], ["N", 0.3333, 0.1667, 0.5153], ["N", 0.5, 0.5, 0.5153], ["N", 0.6667, 0.8333, 0.5153], ["N", 0.5, 0.0, 0.5153], ["N", 0.6667, 0.3333, 0.5153], ["N", 0.8333, 0.6667, 0.5153], ["N", 0.8333, 0.1667, 0.5153], ["Ga", 0.0, 0.5, 0.4746], ["Ga", 0.1667, 0.8333, 0.4746], ["Ga", 0.0, 0.0, 0.4746], ["Ga", 0.1667, 0.3333, 0.4746], ["Ga", 0.3333, 0.6667, 0.4746], ["Ga", 0.3333, 0.1667, 0.4746], ["Ga", 0.5, 0.5, 0.4746], ["Ga", 0.6667, 0.8333, 0.4746], ["Ga", 0.5, 0.0, 0.4746], ["Ga", 0.6667, 0.3333, 0.4746], ["Ga", 0.8333, 0.6667, 0.4746], ["Ga", 0.8333, 0.1667, 0.4746], ["N", 0.1667, 0.6667, 0.4613], ["N", 0.3333, 1.0, 0.4613], ["N", 0.1667, 0.1667, 0.4613], ["N", 0.3333, 0.5, 0.4613], ["N", 0.5, 0.8333, 0.4613], ["N", 0.5, 0.3333, 0.4613], ["N", 0.6667, 0.6667, 0.4613], ["N", 0.8333, 1.0, 0.4613], ["N", 0.6667, 0.1667, 0.4613], ["N", 0.8333, 0.5, 0.4613], ["N", 0.0, 0.8333, 0.4613], ["N", 1.0, 0.3333, 0.4613], ["Ga", 0.1667, 0.6667, 0.4207], ["Ga", 0.3333, 1.0, 0.4207], ["Ga", 0.1667, 0.1667, 0.4207], ["Ga", 0.3333, 0.5, 0.4207], ["Ga", 0.5, 0.8333, 0.4207], ["Ga", 0.5, 0.3333, 0.4207], ["Ga", 0.6667, 0.6667, 0.4207], ["Ga", 0.8333, 1.0, 0.4207], ["Ga", 0.6667, 0.1667, 0.4207], ["Ga", 0.8333, 0.5, 0.4207], ["Ga", 0.0, 0.8333, 0.4207], ["Ga", 1.0, 0.3333, 0.4207], ["N", 0.0, 0.5, 0.4074], ["N", 0.1667, 0.8333, 0.4074], ["N", 0.0, 0.0, 0.4074], ["N", 0.1667, 0.3333, 0.4074], ["N", 0.3333, 0.6667, 0.4074], ["N", 0.3333, 0.1667, 0.4074], ["N", 0.5, 0.5, 0.4074], ["N", 0.6667, 0.8333, 0.4074], ["N", 0.5, 0.0, 0.4074], ["N", 0.6667, 0.3333, 0.4074], ["N", 0.8333, 0.6667, 0.4074], ["N", 0.8333, 0.1667, 0.4074], ["Ga", 0.0, 0.5, 0.3668], ["Ga", 0.1667, 0.8333, 0.3668], ["Ga", 0.0, 0.0, 0.3668], ["Ga", 0.1667, 0.3333, 0.3668], ["Ga", 0.3333, 0.6667, 0.3668], ["Ga", 0.3333, 0.1667, 0.3668], ["Ga", 0.5, 0.5, 0.3668], ["Ga", 0.6667, 0.8333, 0.3668], ["Ga", 0.5, 0.0, 0.3668], ["Ga", 0.6667, 0.3333, 0.3668], ["Ga", 0.8333, 0.6667, 0.3668], ["Ga", 0.8333, 0.1667, 0.3668], ["N", 0.1667, 0.6667, 0.3535], ["N", 0.3333, 1.0, 0.3535], ["N", 0.1667, 0.1667, 0.3535], ["N", 0.3333, 0.5, 0.3535], ["N", 0.5, 0.8333, 0.3535], ["N", 0.5, 0.3333, 0.3535], ["N", 0.6667, 0.6667, 0.3535], ["N", 0.8333, 1.0, 0.3535], ["N", 0.6667, 0.1667, 0.3535], ["N", 0.8333, 0.5, 0.3535], ["N", 0.0, 0.8333, 0.3535], ["N", 1.0, 0.3333, 0.3535], ["H", 0.3333, 1.0, 0.3323], ["H", 0.1667, 0.1667, 0.3323], ["H", 0.3333, 0.5, 0.3323], ["H", 0.5, 0.8333, 0.3323], ["H", 0.6667, 0.6667, 0.3323], ["H", 0.6667, 0.1667, 0.3323], ["H", 0.8333, 0.5, 0.3323], ["H", 0.0, 0.8333, 0.3323], ["H", 1.0, 0.3333, 0.3323], ["Ga", 0.0028, 0.506, 0.002], ["Ga", 0.1675, 0.8356, 0.0023], ["Ga", 0.997, 0.9984, 0.0015], ["Ga", 0.1647, 0.3297, 0.9991], ["Ga", 0.3401, 0.6687, 0.9974], ["Ga", 0.3319, 0.1728, 0.9976], ["Ga", 0.5013, 0.499, 0.9982], ["Ga", 0.6727, 0.8349, 0.0031], ["Ga", 0.4978, 0.0041, 0.0027], ["Ga", 0.6686, 0.332, 0.9996], ["Ga", 0.8339, 0.6699, 0.9982], ["Ga", 0.8319, 0.1677, 0.0], ["N", 0.1743, 0.6702, 0.0132], ["N", 0.3303, 0.0055, 0.0139], ["N", 0.1657, 0.1663, 0.0132], ["N", 0.3333, 0.4973, 0.0115], ["N", 0.5026, 0.837, 0.013], ["N", 0.5004, 0.3324, 0.0123], ["N", 0.6658, 0.662, 0.0137], ["N", 0.8356, 0.006, 0.0145], ["N", 0.6687, 0.1684, 0.0141], ["N", 0.8335, 0.5029, 0.013], ["N", 0.9978, 0.8317, 0.0138], ["N", 0.0005, 0.3353, 0.0127], ["Ga", 0.1687, 0.6673, 0.0539], ["Ga", 0.3326, 0.0016, 0.0542], ["Ga", 0.1673, 0.167, 0.0537], ["Ga", 0.3336, 0.4997, 0.0529], ["Ga", 0.4996, 0.8332, 0.0538], ["Ga", 0.4997, 0.333, 0.0531], ["Ga", 0.6665, 0.6645, 0.0539], ["Ga", 0.8339, 0.0015, 0.0546], ["Ga", 0.6676, 0.1676, 0.0543], ["Ga", 0.8328, 0.5007, 0.0536], ["Ga", 0.9988, 0.8323, 0.0541], ["Ga", 0.0003, 0.3332, 0.0537], ["N", 0.0, 0.5, 0.0672], ["N", 0.1667, 0.8333, 0.0672], ["N", 0.0, 0.0, 0.0672], ["N", 0.1667, 0.3333, 0.0672], ["N", 0.3333, 0.6667, 0.0672], ["N", 0.3333, 0.1667, 0.0672], ["N", 0.5, 0.5, 0.0672], ["N", 0.6667, 0.8333, 0.0672], ["N", 0.5, 0.0, 0.0672], ["N", 0.6667, 0.3333, 0.0672], ["N", 0.8333, 0.6667, 0.0672], ["N", 0.8333, 0.1667, 0.0672], ["Ga", 0.0, 0.5, 0.1078], ["Ga", 0.1667, 0.8333, 0.1078], ["Ga", 0.0, 0.0, 0.1078], ["Ga", 0.1667, 0.3333, 0.1078], ["Ga", 0.3333, 0.6667, 0.1078], ["Ga", 0.3333, 0.1667, 0.1078], ["Ga", 0.5, 0.5, 0.1078], ["Ga", 0.6667, 0.8333, 0.1078], ["Ga", 0.5, 0.0, 0.1078], ["Ga", 0.6667, 0.3333, 0.1078], ["Ga", 0.8333, 0.6667, 0.1078], ["Ga", 0.8333, 0.1667, 0.1078], ["N", 0.1667, 0.6667, 0.1211], ["N", 0.3333, 1.0, 0.1211], ["N", 0.1667, 0.1667, 0.1211], ["N", 0.3333, 0.5, 0.1211], ["N", 0.5, 0.8333, 0.1211], ["N", 0.5, 0.3333, 0.1211], ["N", 0.6667, 0.6667, 0.1211], ["N", 0.8333, 1.0, 0.1211], ["N", 0.6667, 0.1667, 0.1211], ["N", 0.8333, 0.5, 0.1211], ["N", 0.0, 0.8333, 0.1211], ["N", 1.0, 0.3333, 0.1211], ["Ga", 0.1667, 0.6667, 0.1617], ["Ga", 0.3333, 1.0, 0.1617], ["Ga", 0.1667, 0.1667, 0.1617], ["Ga", 0.3333, 0.5, 0.1617], ["Ga", 0.5, 0.8333, 0.1617], ["Ga", 0.5, 0.3333, 0.1617], ["Ga", 0.6667, 0.6667, 0.1617], ["Ga", 0.8333, 1.0, 0.1617], ["Ga", 0.6667, 0.1667, 0.1617], ["Ga", 0.8333, 0.5, 0.1617], ["Ga", 0.0, 0.8333, 0.1617], ["Ga", 1.0, 0.3333, 0.1617], ["N", 0.0, 0.5, 0.175], ["N", 0.1667, 0.8333, 0.175], ["N", 0.0, 0.0, 0.175], ["N", 0.1667, 0.3333, 0.175], ["N", 0.3333, 0.6667, 0.175], ["N", 0.3333, 0.1667, 0.175], ["N", 0.5, 0.5, 0.175], ["N", 0.6667, 0.8333, 0.175], ["N", 0.5, 0.0, 0.175], ["N", 0.6667, 0.3333, 0.175], ["N", 0.8333, 0.6667, 0.175], ["N", 0.8333, 0.1667, 0.175], ["Ga", 0.0, 0.5, 0.2157], ["Ga", 0.1667, 0.8333, 0.2157], ["Ga", 0.0, 0.0, 0.2157], ["Ga", 0.1667, 0.3333, 0.2157], ["Ga", 0.3333, 0.6667, 0.2157], ["Ga", 0.3333, 0.1667, 0.2157], ["Ga", 0.5, 0.5, 0.2157], ["Ga", 0.6667, 0.8333, 0.2157], ["Ga", 0.5, 0.0, 0.2157], ["Ga", 0.6667, 0.3333, 0.2157], ["Ga", 0.8333, 0.6667, 0.2157], ["Ga", 0.8333, 0.1667, 0.2157], ["N", 0.1667, 0.6667, 0.229], ["N", 0.3333, 1.0, 0.229], ["N", 0.1667, 0.1667, 0.229], ["N", 0.3333, 0.5, 0.229], ["N", 0.5, 0.8333, 0.229], ["N", 0.5, 0.3333, 0.229], ["N", 0.6667, 0.6667, 0.229], ["N", 0.8333, 1.0, 0.229], ["N", 0.6667, 0.1667, 0.229], ["N", 0.8333, 0.5, 0.229], ["N", 0.0, 0.8333, 0.229], ["N", 1.0, 0.3333, 0.229], ["H", 0.3333, 1.0, 0.2501], ["H", 0.1667, 0.1667, 0.2501], ["H", 0.3333, 0.5, 0.2501], ["H", 0.5, 0.8333, 0.2501], ["H", 0.6667, 0.6667, 0.2501], ["H", 0.6667, 0.1667, 0.2501], ["H", 0.8333, 0.5, 0.2501], ["H", 0.0, 0.8333, 0.2501], ["H", 1.0, 0.3333, 0.2501], ["Ga", 0.9116, 0.4231, 0.7478], ["O", 0.4854, 0.886, 0.8777], ["O", 0.6199, 0.1622, 0.9057], ["N", 0.5364, 0.8141, 0.6768], ["N", 0.0188, 0.9733, 0.91], ["Ga", 0.6949, 0.5614, 0.8207], ["Ga", 0.7021, 0.7949, 0.6908], ["O", 0.0338, 0.3868, 0.9129], ["N", 0.0526, 0.7023, 0.9085], ["N", 0.663, 0.0688, 0.817], ["O", 0.0571, 0.372, 0.7537], ["Ga", 0.013, 0.3312, 0.6357], ["N", 0.3467, 0.7849, 0.825], ["Ga", 0.3699, 0.6597, 0.6906], ["O", 0.0178, 0.5175, 0.9631], ["O", 0.8174, 0.8712, 0.7911], ["Ga", 0.1287, 0.8853, 0.8963], ["N", 0.3362, 0.667, 0.6239], ["O", 0.1893, 0.7821, 0.7407], ["Ga", 0.1795, 0.7976, 0.8322], ["O", 0.6677, 0.7801, 0.9147], ["N", 0.4845, 0.6332, 0.8357], ["N", 0.0933, 0.8435, 0.8044], ["Ga", 0.2749, 0.4842, 0.7462], ["Ga", 0.6403, 0.9241, 0.899], ["N", 0.2873, 0.3494, 0.7275], ["Ga", 0.9907, 0.1755, 0.7553], ["O", 0.2228, 0.6787, 0.68], ["O", 0.1242, 0.2924, 0.9603], ["O", 0.8095, 0.0607, 0.8876], ["O", 0.9895, 0.0253, 0.6206], ["O", 0.703, 0.8224, 0.9665], ["Ga", 0.3632, 0.3936, 0.804], ["Ga", 0.057, 0.2213, 0.8323], ["O", 0.4773, 0.4749, 0.6198], ["Ga", 0.5195, 0.9857, 0.6886], ["Ga", 0.0956, 0.4525, 0.791], ["Ga", 0.3919, 0.7083, 0.8588], ["Ga", 0.66, 0.3262, 0.8875], ["O", 0.5895, 0.9519, 0.9337], ["Ga", 0.0943, 0.7115, 0.7014], ["Ga", 0.7248, 0.9688, 0.7951], ["Ga", 0.6845, 0.1451, 0.7436], ["O", 0.2377, 0.9219, 0.863], ["O", 0.6025, 0.4152, 0.9134], ["N", 0.1732, 0.1593, 0.6755], ["O", 0.9963, 0.2996, 0.6747], ["O", 0.0318, 0.5003, 0.622], ["Ga", 0.474, 0.9605, 0.8079], ["Ga", 0.548, 0.7739, 0.9454], ["N", 0.8519, 0.395, 0.8764], ["Ga", 0.6963, 0.4982, 0.9462], ["O", 0.3384, 0.3593, 0.8978], ["Ga", 0.1644, 0.1576, 0.636], ["Ga", 0.9731, 0.049, 0.8788], ["Ga", 0.1927, 0.3973, 0.8921], ["N", 0.3222, 0.15, 0.6216], ["O", 0.4926, 0.9797, 0.6209], ["N", 0.8353, 0.1863, 0.623], ["Ga", 0.8938, 0.2544, 0.8848], ["Ga", 0.0546, 0.9426, 0.7321], ["O", 0.968, 0.5307, 0.7152], ["N", 0.9624, 0.3283, 0.8167], ["O", 0.9812, 0.9851, 0.9635], ["O", 0.8281, 0.7091, 0.8383], ["Ga", 0.1611, 0.6721, 0.642], ["N", 0.367, 0.9996, 0.6742], ["Ga", 0.3481, 0.9624, 0.7461], ["Ga", 0.8854, 0.3723, 0.6908], ["O", 0.1747, 0.8415, 0.9635], ["Ga", 0.1179, 0.1202, 0.9417], ["Ga", 0.7544, 0.2528, 0.803], ["Ga", 0.4209, 0.3404, 0.932], ["Ga", 0.5047, 0.8253, 0.6377], ["Ga", 0.4021, 0.3399, 0.8602], ["O", 0.6834, 0.3352, 0.9609], ["O", 0.8339, 0.2572, 0.7209], ["O", 0.0683, 0.8686, 0.6984], ["Ga", 0.8424, 0.838, 0.9392], ["O", 0.4066, 0.0202, 0.7812], ["O", 0.1271, 0.1774, 0.7769], ["N", 0.3053, 0.1727, 0.9555], ["N", 0.5031, 0.5063, 0.8332], ["O", 0.3782, 0.6716, 0.9604], ["N", 0.1728, 0.3285, 0.6224], ["Ga", 0.7613, 0.7453, 0.7599], ["O", 0.0135, 0.5562, 0.7772], ["O", 0.7431, 0.4118, 0.8212], ["O", 0.4751, 0.3446, 0.6727], ["O", 0.6713, 0.8617, 0.62], ["N", 0.7276, 0.3066, 0.7666], ["O", 0.5411, 0.8236, 0.7803], ["N", 0.7685, 0.4074, 0.6674], ["Ga", 0.6475, 0.4479, 0.6913], ["Ga", 0.5391, 0.8207, 0.7407], ["Ga", 0.0554, 0.5704, 0.8867], ["O", 0.2407, 0.5773, 0.8813], ["O", 0.3132, 0.9955, 0.9116], ["O", 0.6189, 0.2939, 0.619], ["Ga", 0.9956, 0.1305, 0.6889], ["O", 0.433, 0.3177, 0.7782], ["O", 0.6773, 0.1113, 0.6709], ["Ga", 0.0688, 0.7448, 0.772], ["O", 0.4885, 0.0573, 0.9664], ["Ga", 0.8233, 0.0141, 0.6368], ["N", 0.851, 0.6726, 0.9568], ["O", 0.3671, 0.6583, 0.7291], ["Ga", 0.412, 0.6783, 0.804], ["O", 0.972, 0.0214, 0.8394], ["O", 0.2514, 0.2788, 0.8325], ["O", 0.688, 0.5758, 0.7804], ["O", 0.337, 0.4966, 0.6728], ["O", 0.5232, 0.4845, 0.9591], ["O", 0.6065, 0.404, 0.7264], ["Ga", 0.6484, 0.1424, 0.9435], ["O", 0.8268, 0.1947, 0.9606], ["O", 0.1954, 0.8325, 0.6205], ["N", 0.6804, 0.7859, 0.7298], ["Ga", 0.9987, 0.3503, 0.9497], ["Ga", 0.3171, 0.3377, 0.6908], ["Ga", 0.2422, 0.0384, 0.6919], ["N", 0.0541, 0.2491, 0.8712], ["Ga", 0.8407, 0.6036, 0.6533], ["O", 0.8012, 0.6425, 0.62], ["Ga", 0.71, 0.2373, 0.6443], ["O", 0.0621, 0.6196, 0.8483], ["O", 0.7265, 0.6392, 0.6792], ["N", 0.5223, 0.9825, 0.7293], ["O", 0.9417, 0.782, 0.7514], ["N", 0.2579, 0.0628, 0.7328], ["Ga", 0.0255, 0.6788, 0.9458], ["Ga", 0.9088, 0.4534, 0.8387], ["Ga", 0.6175, 0.3981, 0.7635], ["Ga", 0.3227, 0.008, 0.9488], ["Ga", 0.9441, 0.8637, 0.818], ["Ga", 0.3322, 0.4994, 0.6345], ["O", 0.0199, 0.6757, 0.6631], ["O", 0.9853, 0.0677, 0.7249], ["O", 0.4877, 0.2266, 0.867], ["O", 0.8025, 0.093, 0.7647], ["Ga", 0.4803, 0.3204, 0.635], ["N", 0.2907, 0.5058, 0.7861], ["Ga", 0.2822, 0.2189, 0.7532], ["Ga", 0.4263, 0.0286, 0.8807], ["Ga", 0.3428, 0.9974, 0.6364], ["O", 0.8456, 0.9698, 0.6728]]}, "definitions": "The barrier for holes is the channel's valence edge less the insulator's, and that for electrons is the insulator's conduction edge less the channel's. By our own rule, the glass's valence edge passes over one filled level for every 20 anions, which in oxides usually puts it 0.2 to 0.7 eV under the highest, and with nitrogen can put it further. Its conduction edge passes over up to as many empty levels that are spread over fewer than ten atoms.", "run_times": ["r²SCAN and HSE06 on the channel's crystal (4 atoms): 11 s on 16 vCPUs (Intel Xeon).", "melt, quench and vibrations of the glass with PET-MAD, 6 runs (129 atoms): 2,944 to 3,300 s each on 4 vCPUs (AMD EPYC).", "r²SCAN relaxation of the glass in the DFT code, 6 runs (129 atoms): 248 to 1,184 s each on 16 vCPUs (Intel Xeon).", "levels of the glass in the DFT code, once with HSE06 and twice with dielectric-dependent PBE0, 6 runs (129 atoms): 490 to 1,210 s each on 16 vCPUs (AMD EPYC, Intel Xeon).", "melt and quench of the insulator on the channel with PET-MAD, 10 runs (314 atoms): 1,257 to 2,028 s each on 16 vCPUs (AMD EPYC, Intel Xeon).", "r²SCAN relaxation of the stack in the DFT code, 10 runs (404 atoms): 375 to 792 s each on 16 vCPUs (AMD EPYC, Intel Xeon)."]}